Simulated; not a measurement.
{"formula": "C6H11Cl3O2", "space_group": "P2_1", "property": "spin–orbit splittings at the band edges", "method": {"name": "r²SCAN with spin–orbit coupling", "program": "dft", "known_error": "In our tests on 11 semiconductors with no atom heavier than tellurium, r²SCAN's split-off energies were typically 5% under the measured ones (in Carrier and Wei, arXiv:cond-mat/0403409), while its gaps are usually too narrow, and its spin splittings have had only one test against measurement (Sakano et al., arXiv:1205.3005)."}, "notes": ["The bands, and so the gap, were made self-consistent with spin–orbit coupling, with no atom moved.", "Coordinates of k are in the reciprocal axes of the conventional cell.", "The remaining notes are on the crystal's structure and ground state.", "Another structure of this formula, in space group P2_1/c, lies 6 meV per atom below the crystal.", "In a crystal of molecules, the gap in r²SCAN+rVV10 was typically 35 to 45% narrower than by G₀W₀ in our tests."], "values": {"r²SCAN_gap_without_the_coupling_eV": 6.0, "r²SCAN_gap_with_the_coupling_eV": 5.99, "valence_top_at": "near k = (0.5, 0, −0.03)", "conduction_bottom_at": "near k = (0.23, 0, −0.52)", "valence_spin_splitting_meV": 1, "valence_spin_splitting_coefficient_α_eV_Å": "under 0.05", "conduction_spin_splitting_meV": 2}, "structure": {"cell": {"a": 7.838, "b": 5.932, "c": 9.532, "beta": 96.85}, "sites": [["C", "2a", 0.0432, 0, 0.1983], ["C", "2a", 0.0637, 0.626, 0.704], ["C", "2a", 0.1702, 0.8349, 0.2762], ["C", "2a", 0.189, 0.8002, 0.7776], ["C", "2a", 0.2964, 0.9094, 0.6728], ["C", "2a", 0.4285, 0.7586, 0.6175], ["H", "2a", 0.0412, 0.7261, 0.4324], ["H", "2a", 0.0848, 0.3779, 0.3726], ["H", "2a", 0.0409, 0.4126, 0.8831], ["H", "2a", 0.1163, 0.9302, 0.8252], ["H", "2a", 0.1375, 0.4972, 0.655], ["H", "2a", 0.2074, 0.9771, 0.5865], ["H", "2a", 0.2397, 0.749, 0.1997], ["H", "2a", 0.2627, 0.9262, 0.3504], ["H", "2a", 0.3645, 0.6135, 0.5637], ["H", "2a", 0.4786, 0.1987, 0.2966], ["H", "2a", 0.496, 0.8485, 0.5412], ["O", "2a", 0.0443, 0.2333, 0.4074], ["O", "2a", 0.083, 0.6668, 0.3466], ["Cl", "2a", 0.1687, 0.1958, 0.1077], ["Cl", "2a", 0.3243, 0.6735, 0.9216], ["Cl", "2a", 0.3987, 0.1587, 0.7535]], "relaxed_in": "r²SCAN+rVV10", "starting_structure": "a measured one from the Crystallography Open Database"}, "ground_state": {"method": "r²SCAN+rVV10", "program": "dft", "energy_above_hull_meV_per_atom": 160, "magnetic_order": "none"}, "notes_on_the_results": {"notes": ["Without the coupling, neither edge is a threefold level that lies clear of the other bands, so no split-off energy is given.", "Spins at the valence edge: the band's two branches lie within 1 meV of each other. Near the zone-boundary point k = (0.5, 0, 0) they have no splitting that is linear in k, or one with a coefficient under 0.05 eV Å.", "Spins at the conduction edge: the band's two branches lie 2.5 meV apart. The edge lies 0.184 Å⁻¹ from the zone-boundary point k = (0, 0, 0.5), where time reversal makes them meet, and 8.1 meV lower than the band there. That is more than the splitting, so the edge has been moved by something else, and no Rashba coefficient describes it.", "The remaining notes are on the crystal's structure and ground state.", "Its volume ends 7% smaller than in the measured structure from which it began. The calculation leaves out thermal and zero-point expansion."]}, "run_times": {"this_property": ["r²SCAN single point (44 atoms, 24 k-points): 17 s on 4 vCPUs (Intel Xeon).", "r²SCAN single point (44 atoms, 96 k-points): 23 s on 16 vCPUs (AMD EPYC).", "r²SCAN single point with band energies, 3 runs (44 atoms, 24 k-points): from 17 s (bands at 10 k-points) to 43 s (bands at 67 k-points) on 16 vCPUs (AMD EPYC), summing to 89 s.", "r²SCAN+SOC single point with band energies (44 atoms, 24 k-points, with a search for the band edges): 21 min on 16 vCPUs (AMD EPYC).", "Together these used 6.1 vCPU-hours."]}}